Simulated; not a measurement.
{"formula": "Pb2ZrTiO6", "space_group": "P4mm", "property": "band gap under pressure", "method": {"name": "r²SCAN, from cells of slightly less and more volume with the shape and atoms relaxed, at 0 K", "program": "dft", "known_error": "In our tests of r²SCAN on nine mostly stiff crystals without moments, the gap's dE/d ln V was on average 1.0 eV from the measured one and its dE/dP 7 meV per GPa, though a soft crystal's error per GPa can be many times that."}, "notes": ["The slopes leave out spin–orbit coupling, which can change them.", "The remaining notes are on the crystal's structure and ground state.", "The gap in r²SCAN is typically 20 to 30% too narrow, by our tests.", "With spin–orbit coupling a gap in r²SCAN is usually too narrow, so it needn't be nearer the real one than the gap without."], "caution": "Some of these results are doubtful; see the notes after them.", "values": {"gap_slope_with_pressure_meV_per_GPa": -0.1, "gap_slope_with_log_volume_eV": 0.01, "least_direct_gap_slope_with_log_volume_eV": null, "hydrostatic_bulk_modulus_GPa": 95.7}, "measured": ["Measured on PbZr0.5Ti0.5O3 (alloy): bulk modulus 76 GPa (ceramic, sample possibly porous)."], "structure": {"cell": {"a": 5.646, "c": 4.325}, "sites": [["Pb", "2c", 0.5, 0, 0], ["Zr", "1a", 0, 0, 0.4383], ["Ti", "1b", 0.5, 0.5, 0.4484], ["O", "1a", 0, 0, 0.8945], ["O", "1b", 0.5, 0.5, 0.8512], ["O", "4d", 0.2583, 0.2583, 0.3533]], "relaxed_in": "r²SCAN", "starting_structure": "a calculated one from the Materials Project"}, "ground_state": {"method": "r²SCAN", "program": "dft", "energy_above_hull_meV_per_atom": 21, "band_gap_eV": 2.8, "band_gap_with_spin_orbit_eV": 2.62, "magnetic_order": "none"}, "notes_on_the_results": {"notes": ["With 2% less and more volume (steps of 0.02 in ln V), and the shape and atoms relaxed, the pressure changes by +2.17 and −1.66 GPa, which is a bulk modulus of 95.7 GPa. Each 1% of volume changes a by 0.09% and c by 0.82%.", "The r²SCAN gap changes by +2 meV when squeezed and by +2 meV when stretched, so dE/d ln V is 0.01 eV and dE/dP is −0.1 meV per GPa. The two sides differ, so that slope is rough.", "The least direct gap changes by −78 meV when squeezed and by +18 meV when stretched. Those make no single slope. The squeezed side alone gives a dE/d ln V of 3.90 eV and the stretched side 0.90, and neither counts as a result.", "A slope of under 1 eV in the volume is within the method's error, so even its sign is unsure.", "The remaining notes are on the crystal's structure and ground state.", "The crystal's relaxation began in space group P1 with 10 atoms in the primitive cell, and ended within 0.03 Å of the higher symmetry of space group P4mm."]}, "run_times": {"this_property": ["r²SCAN relaxation in a fixed cell, 11 runs (10 atoms, 280 k-points): from 11 s (1 step) to 51 s (8 steps) on 16 vCPUs (AMD EPYC), summing to 5.2 min.", "r²SCAN single point with band energies, 3 runs (10 atoms, 64 k-points, bands at 70 k-points): 16 to 17 s each on 4 vCPUs (AMD EPYC), summing to 50 s.", "Together these used 87 vCPU-minutes."]}}